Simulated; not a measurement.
{"formula": "Ca2Rh3Bi4", "space_group": "Fmmm", "property": "plasma frequency and Fermi velocity", "method": {"name": "r²SCAN", "program": "The DFT code and BoltzTraP2 26.3.1", "known_error": "In our tests on 28 metals, its plasma frequencies missed the measured ones by 13% in the median and were mostly too high, most of all in the magnets Fe and FeSn, at 1.7 and 2.6 times the measured."}, "notes": ["BoltzTraP2 interpolated the bands from 1144 irreducible k-points. The sums over the Fermi surface are at 300 K, without spin–orbit coupling. The plasma frequency is Drude's, unscreened. All electrons are taken to have one mean free path λ, which isn't calculated. Correlations that make electrons heavier are left out.", "These are the figures of the magnetic order that is given, and can change much with that order.", "The remaining notes are on the crystal's structure and ground state.", "The magnetic orders were compared without spin–orbit coupling, which is strong on Rh, and can change which is lowest."], "caution": "The crystal's structure or ground state is in some doubt; see the notes after the results.", "values": {"plasma_frequency_eV": 2.01, "rms_fermi_velocity_1e5_m_per_s": 3.19, "resistivity_times_mean_free_path_1e-16_ohm_m2": 42.2, "lowest_plasma_frequency_eV": 1.45, "highest_plasma_frequency_eV": 2.46, "resistivity_times_mean_free_path_along_best_axis_1e-16_ohm_m2": 27.6, "resistivity_times_mean_free_path_along_worst_axis_1e-16_ohm_m2": 78.9, "spin_polarisation_of_current_percent": 38}, "structure": {"cell": {"a": 5.896, "b": 10.548, "c": 14.179}, "sites": [["Ca", "8i", 0, 0, 0.3838], ["Rh", "4a", 0, 0, 0], ["Rh", "8e", 0.25, 0.25, 0], ["Bi", "16m", 0, 0.1598, 0.1489]], "relaxed_in": "r²SCAN", "starting_structure": "a calculated one from the Alexandria database"}, "ground_state": {"method": "r²SCAN", "program": "dft", "energy_above_hull_meV_per_atom": 85, "magnetic_order": "ferromagnetic", "kind_of_order_is_decided_in_this_method": false}, "notes_on_the_results": {"notes": ["The plasma frequency is 2.46 eV along c, 1.97 along b and 1.45 along a, with a root mean square of 2.01.", "The resistivity times λ is 27.6 × 10⁻¹⁶ Ω m² along c, 45.0 along b and 78.9 along a, with a harmonic mean of 42.2.", "The mean plasma frequency is 1.67 eV for the majority spin and 1.12 eV for the minority spin, which add in squares. In these sums the two spins have 0.25 and 0.12 states per eV and atom, with root-mean-square velocities of 3.20 and 3.18 × 10⁵ m/s. With one relaxation time, the current's spin polarisation is 38%, in favour of the majority spin.", "The remaining notes are on the crystal's structure and ground state.", "The magnetic order is undecided, since the lowest states are too close to rank with confidence. DFT often gives a metal weak moments that the real one lacks, so this one's may not be real."]}, "run_times": {"this_property": ["r²SCAN single point with band energies, 8 runs (9 atoms, 480 k-points, spin-polarised): from 19 s (bands at 77 k-points) to 48 s (bands at 320 k-points) on 16 vCPUs (AMD EPYC), summing to 5.4 min.", "BoltzTraP2, band interpolation and Boltzmann transport, 4 runs (9 atoms): from 4 s (12 bands, 77 irreducible k-points) to 8 s (11 bands, 1,144 irreducible k-points) on 4 vCPUs (AMD EPYC), summing to 20 s.", "Together these used 87 vCPU-minutes."]}}